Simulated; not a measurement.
{"formula": "Cs3Ce2AcTe6", "space_group": "C2/m", "property": "refractive index and optical absorption", "method": {"name": "r²SCAN+rVV10 by independent particles, moved to HSE06's gap, without excitons, local fields, phonons or spin–orbit coupling", "program": "dft", "known_error": "We have no test on magnets, and in our tests on 54 other crystals with direct gaps over 1.2 eV, it missed the refractive index measured below the gap by 3% on average."}, "notes": ["Spin–orbit coupling, which is left out, splits a partly filled f shell, and may change the gap and this spectrum markedly.", "The onsets share the error of HSE06's gap. We have no test on such magnets, and in our tests on 44 magnetic insulators of 3d metals HSE06 missed the measured gap by 0.7 eV on average.", "Coordinates of k are in the reciprocal axes of the conventional cell.", "The remaining notes are on the crystal's structure and ground state.", "r²SCAN leaves the 4f electron of trivalent Ce at the Fermi level, which can make an insulator a metal. A partly filled 4f shell has several states in r²SCAN, and a calculation can end in one that is up to 0.1 eV per atom above the lowest.", "r²SCAN+rVV10 can choose the wrong magnetic order, or give one to a crystal that really has none."], "caution": "Some of these results are doubtful; see the notes after them.", "structure": {"cell": {"a": 8.226, "b": 14.247, "c": 9.275, "beta": 107.21}, "sites": [["Cs", "2a", 0, 0, 0], ["Cs", "4g", 0, 0.3361, 0], ["Ce", "4h", 0, 0.167, 0.5], ["Ac", "2d", 0, 0.5, 0.5], ["Te", "4i", 0.2231, 0, 0.6985], ["Te", "8j", 0.2382, 0.3285, 0.6998]], "relaxed_in": "r²SCAN+rVV10", "starting_structure": "a calculated one from the Alexandria database"}, "values": {"refractive_index_at_long_wavelengths": 2.2, "electronic_permittivity": 4.84, "refractive_index_at_589_nm": 2.31, "refractive_index_at_589_nm_by_polarisation": {"perpendicular to the ab plane": 2.24, "along a": 2.35, "along b": 2.35}, "birefringence_at_long_wavelengths": 0.083, "birefringence_at_589_nm": 0.11, "abbe_number": null, "onset_of_direct_absorption_at_1_per_μm_eV": 3.62, "onset_above_band_gap_eV": 1.3, "onset_of_direct_absorption_at_10_per_μm_eV": 3.98, "direct_absorption_at_589_nm_per_μm": 0, "efficiency_of_an_ideal_solar_cell_0.5_μm_thick_by_direct_absorption_percent": 2.4}, "ground_state": {"method": "r²SCAN+rVV10", "program": "dft", "energy_above_hull_meV_per_atom": 2, "magnetic_order": "antiferromagnetic"}, "notes_on_the_results": {"notes": ["Every transition is moved up by 1.58 eV, which makes the least direct gap 2.66 eV, as in HSE06. The band gap in HSE06 is 2.33 eV, and without phonons nothing is absorbed between the two.", "The transition across r²SCAN+rVV10's least direct gap, at the zone-boundary point k = (0, 1, 0.5), is forbidden or nearly so: its Kane energy 2|p|²/m is under 0.01 eV. The first transition at that point whose mean Kane energy is 1 eV or more lies 1.90 eV higher.", "Direct absorption that is under 1 per μm, but can still matter in a thick piece, begins at the least direct gap of 2.66 eV.", "Some polarisation reaches 1 per μm at 3.60 eV, and at 3.70 eV all of them do, a spread of 0.10 eV. The first polarisation lies along b and the last perpendicular to the ab plane, 90° apart.", "Up to 10 eV, the mean ε₂, smoothed by 0.1 eV, has peaks of 7.1 at 4.7 eV and 8.5 at 6.6 eV.", "The mean index rises by 0.0945 from 656 to 486 nm, for an Abbe number of 13.9, which doesn't count, since the crystal absorbs at or near those wavelengths.", "Sunlight (AM1.5G) offers 8.6 mA/cm² above the band gap of 2.33 eV, of which a film 500 nm thick on a mirror, with no reflection at its front, absorbs 1.3 by direct transitions. With only the radiative loss of a perfect absorber with that gap, a film's efficiency would be 2.4%. With so indirect a gap a real film also absorbs with a phonon's help, as silicon does, and could be far more efficient. That is as uncertain as the absorption near the edge.", "The shift exceeds the gap that it corrects, so the strength of the absorption near the edge is uncertain. Where that absorption is strong, the index is uncertain too, even at long wavelengths. In a magnet one shift for all transitions is crude, and those within an ion's own shell, which colour many such crystals, are missing. If p, d or f levels of Te form a band edge, spin–orbit coupling mixes them, which can brighten a weak or forbidden transition, though not one that parity forbids, and can shrink the spread between polarisations. r²SCAN+rVV10 misplaces the f levels of Ce, so the transitions from or to them are unreliable.", "The remaining notes are on the crystal's structure and ground state.", "Beside the open 4f shell of trivalent Ce, the gap in r²SCAN+rVV10 usually opens at the 4f levels, and one of this size was typically a third of HSE06's in our tests."]}, "run_times": {"this_property": ["HSE06 single point with band energies (12 atoms, 12 k-points, bands at 5 k-points, spin-polarised): 7.8 min on 32 vCPUs (Intel Xeon).", "r²SCAN+rVV10 single point with independent-particle optics, 2 runs (12 atoms, 84 k-points, spin-polarised): 3.2 min (1 k-point for the optics, 59 empty bands) and 89 min (122 empty bands, k·p interpolation between the k-points) on 16 vCPUs (Intel Xeon).", "Together these used 29 vCPU-hours."]}}